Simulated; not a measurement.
{"formula": "TiAg2", "space_group": "P4/nmm", "property": "electric field gradients and quadrupole couplings", "method": {"name": "r²SCAN", "program": "dft", "known_error": "In our tests on 74 crystals, 83 quadrupole couplings of various elements lay typically 10% from the measured ones, and within 25% four times in five, though small ones can be far off."}, "notes": ["The gradients are for atoms at rest. Vzz is the tensor's principal value of largest size. A coupling is the size of eQVzz/h, for the isotope's tabulated quadrupole moment Q (Stone, IAEA, INDC(NDS)-0833, 2021). A site's number counts its element's sites in the structure's order."], "caution": "Some of these results are doubtful; see the notes after them.", "values": {"sites": {"Ti": {"Vzz_1e21_V_per_m2": -0.32, "asymmetry": 0.0, "Vzz_axis": "along c", "isotope": "49Ti", "quadrupole_coupling_size_MHz": 1.9, "highest_NQR_line_MHz": 0.407}, "Ag1": {"Vzz_1e21_V_per_m2": 0.57, "asymmetry": 0.0}, "Ag2": {"Vzz_1e21_V_per_m2": -3.82, "asymmetry": 0.0}}}, "structure": {"origin_choice": 2, "cell": {"a": 2.87, "c": 12.526}, "sites": [["Ti", "2c", 0.25, 0.25, 0.0763], ["Ag", "2c", 0.25, 0.25, 0.4169], ["Ag", "2c", 0.25, 0.25, 0.7517]], "relaxed_in": "r²SCAN", "starting_structure": "a calculated one from the Alexandria database"}, "ground_state": {"method": "r²SCAN", "program": "dft", "energy_above_hull_meV_per_atom": 11, "magnetic_order": "none"}, "notes_on_the_results": {"notes": ["At Ag1 and Ag2, a coarser mesh of k-points may change the gradient by up to a quarter, or by 0.04 × 10²¹ V/m² where it is small.", "The remaining notes are on the crystal's structure and ground state.", "Learned potentials relaxed some other structures of this formula and put them higher, and DFT didn't calculate them, so one may still be lower."]}, "run_times": {"this_property": ["r²SCAN single point with electric field gradients (6 atoms, 3,920 k-points): 13 s on 16 vCPUs (AMD EPYC).", "r²SCAN single point with electric field gradients (6 atoms, 1,936 k-points): 23 s on 4 vCPUs (AMD EPYC).", "Together these used 5.0 vCPU-minutes."]}}